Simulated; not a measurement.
{"formula": "MnIn3O6", "space_group": "R-3", "property": "band gap and magnetic moments under pressure", "method": {"name": "r²SCAN+U (U = 1.7 eV on Mn), from cells of slightly less and more volume with the shape and atoms relaxed, at 0 K", "program": "dft", "known_error": "In our tests of r²SCAN on nine mostly stiff crystals without moments, the gap's dE/d ln V was on average 1.0 eV from the measured one and its dE/dP 7 meV per GPa, though a soft crystal's error per GPa can be many times that, and those tests say nothing of a magnet's slopes."}, "notes": ["The remaining notes are on the crystal's structure and ground state.", "In our tests on oxides of divalent Mn or Ni, the gap in r²SCAN with a U was mostly too narrow, by up to 1.8 eV.", "r²SCAN+U can choose the wrong magnetic order, or give one to a crystal that really has none."], "caution": "Some of these results are doubtful; see the notes after them.", "structure": {"cell": {"a": 9.092, "c": 10.446}, "sites": [["Mn", "3a", 0, 0, 0], ["Mn", "3b", 0, 0, 0.5], ["In", "18f", 0.0428, 0.268, 0.2053], ["O", "18f", 0.0232, 0.221, 0.4025], ["O", "18f", 0.0311, 0.1801, 0.886]], "relaxed_in": "r²SCAN+U (U = 1.7 eV on Mn)", "starting_structure": "a calculated one from the Alexandria database"}, "values": {"gap_slope_with_pressure_meV_per_GPa": -5.1, "gap_slope_with_log_volume_eV": 0.84, "least_direct_gap_slope_with_log_volume_eV": null, "log_moment_slope_with_log_volume": 0.2, "hydrostatic_bulk_modulus_GPa": 166}, "ground_state": {"method": "r²SCAN+U", "program": "dft", "energy_above_hull_meV_per_atom": 48, "band_gap_eV": 0.46, "magnetic_order": "ferromagnetic"}, "notes_on_the_results": {"notes": ["With 2% less and more volume (steps of 0.02 in ln V), and the shape and atoms relaxed, in the same magnetic order, the pressure changes by +3.46 and −3.16 GPa, which is a bulk modulus of 166 GPa. Each 1% of volume changes a by 0.38% and c by 0.24%.", "The r²SCAN+U gap changes by −16 meV when squeezed and by +17 meV when stretched, so dE/d ln V is 0.84 eV and dE/dP is −5.1 meV per GPa.", "The least direct gap changes by −70 meV when squeezed and by +53 meV when stretched. Those make no single slope. The squeezed side alone gives a dE/d ln V of 3.50 eV and the stretched side 2.67, and neither counts as a result.", "The integral of the spin density's size, which is 0.43 μB per atom, changes by −0.40% when squeezed and by +0.42% when stretched, so d ln m/d ln V is 0.20. The net moment doesn't change.", "A slope of under 1 eV in the volume is within the method's error, so even its sign is unsure."]}, "run_times": {"this_property": ["r²SCAN+U relaxation in a fixed cell, 5 runs (20 atoms, 160 k-points, spin-polarised): from 22 s (2 steps) to 42 s (5 steps) on 16 vCPUs (AMD EPYC), summing to 2.6 min.", "r²SCAN+U single point with band energies, 3 runs (20 atoms, 160 k-points, bands at 40 k-points, spin-polarised): 18 to 21 s each on 16 vCPUs (AMD EPYC), summing to 58 s.", "Together these used 58 vCPU-minutes."]}}